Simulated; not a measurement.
{"step": "TaH(NH2)Cp2* → Ta(NH2)Cp2* + H*", "abbreviations": {"Cp": "cyclopentadienyl, C5H5"}, "face": "ε-TaN(10-11)", "about": "Part of a network of reactions for the thermal atomic layer deposition of TaN on itself. The slab was cut from the crystal at rev-vdW-DF2's lattice (a = 5.210, c = 2.913 Å), and is 9.2 Å thick, with its lowest 58% of atoms held and N outermost. In rev-vdW-DF2 it had the lowest surface energy of 12 endings with the film's own formula, of 4 low-index faces that aren't polar, each in its smallest cell. In rev-vdW-DF2's tests of this slab with Cl, CO and an adatom, a finer k-mesh than the energies' moved an energy of adsorption by up to 0.02 eV (0.7%), a wider cell (where the site was the same) by 0.006 eV (0.3%), and more held layers by 0.03 eV (1.1%), where the percentages are of those energies' mean size. Vibrations are taken on a rigid slab, so by the reduced mass the stretch of a bond to one of its N, other than H's, can be a quarter or more too low. The film is taken to be this form of the crystal, though it may grow in another, or be amorphous.", "method": "Plane-wave PAW DFT in our DFT code. rev-vdW-DF2 made the structures and vibrations, from starts that learned potentials proposed, and r²SCAN+rVV10, optB88-vdW and RPBE are single points on those structures. optB88-vdW is close kin to rev-vdW-DF2, so their agreement shows little, and RPBE has no dispersion, so it binds large fragments too weakly. A star marks what is adsorbed. Each fragment is alone in its cell on a clean face, where a film that grows is crowded and rough. Energies are electronic, with no zero-point energy unless they say so. The slab is Ta84N84, with its lowest 98 atoms held, in a cell of 1.96 nm² by 27.5 Å, with a dipole correction. Its k-mesh is 2×2 shifted for structures and 2×2 shifted for energies, which are extrapolated from a Gaussian smearing of 0.2 eV. Each energy had a search for lower electronic states. rev-vdW-DF2's also tested for a magnet, and the other methods have spin only where it found one. Wavenumbers are with the slab held still, so by the reduced mass the stretch of a bond to one of its atoms is too low, by up to about half where that atom is much the lighter. Reactants and products are each at their lowest found, and apart, from runs that aren't among those timed here. Atoms count as bonded within 1.22 times the sum of their covalent radii plus 0.1 Å, and hollows of different stacking aren't told apart.", "search": "The learned potential PET-MAD began 54 scans and 120 guesses with the bonds half made, and refined the lowest, which it also tried at 72 other places. Another learned potential climbed from 32 copies of the lowest tops. DFT tried 3 of the lowest paths, and a lower one may exist. Moves between sites and conformers are taken to be faster than the step. One calculator jumped between all these structures, which is the likely cause of any warning on its trajectory's energy. This is a second and harder search, whose top is given in place of the first one's.", "known_errors": ["Against 15 barriers of small molecules on Ru, Rh, Ir and NiAl, derived from measurements (three are those of functionals that match molecular beams, one of them RPBE), the mean absolute error was 0.41 eV (46% of the mean size) in rev-vdW-DF2, 0.50 (55%) in r²SCAN+rVV10, 0.35 (39%) in optB88-vdW and 0.16 (18%) in RPBE. On average rev-vdW-DF2 put the 7 from the gas 0.56 eV (77%) too low, the 5 splittings on the surface 0.29 eV (31%) too low and the 3 recombinations 0.28 eV (22%) too high. In rev-vdW-DF2, 29 differences between them of over 0.2 eV (0.87 on average) were 58% off, and 86% had the right sign. So rev-vdW-DF2 missed our pass mark (0.2 eV and 25%, with differences under 50% off and 85% right in sign). RPBE met it. Trends between faces are barely tested. No measured case had a halogen, a precursor or a large ligand, or was on Mo or a silicide.", "In all 26 whole reactions that were checked against tabulated enthalpies (of metal halides, carbonyls and RuO₄), all four methods put the way from the gaseous precursor to the film too far uphill, by a mean 1.6 to 1.9 eV a molecule (47% to 57% of the mean size). Their spread doesn't show this error, and how it's shared among the steps is unknown.", "A random 162 steps were searched again on PET-MAD alone, about three times as hard and from another seed. In rev-vdW-DF2 its top was over 0.1 eV lower (about 14% of a typical barrier) in 24, and that much higher in 11. Only 10 of the lower ones were converged saddles that lead to the products, and those were at most 0.5 eV lower.", "As a test of the program alone, VASP made r²SCAN+rVV10 single points on the same structures for 1099 steps of smaller fragments without spin. Its barriers differed from our DFT code's by a mean 0.004 eV (0.6% of their mean size), and by at most 0.03."], "outcome": "The top is a saddle that was converged on DFT's forces, with a negative curvature along its mode. DFT relaxations from its two sides gave the structures before and after it. Those could stop at 0.05 eV/Å, so either may be a shelf and no true minimum.", "top_above_the_reactants_eV": {"rev-vdW-DF2": 0.76, "r²SCAN+rVV10": 0.79, "optB88-vdW": 0.66, "RPBE": 0.22, "range": "0.57 eV, 94% of their mean size (0.13 eV without RPBE)"}, "reaction_energy_eV": {"rev-vdW-DF2": -0.54, "r²SCAN+rVV10": -0.51, "optB88-vdW": -0.67, "RPBE": -0.98, "range": "0.47 eV, 70% of their mean size (0.16 eV without RPBE)", "signs": "agree"}, "rates": {"about": "By transition-state theory, at kT/h over the highest in free energy of the top and the two sides, with no tunnelling, diffusion or count of equivalent paths. Where two fragments meet, a constant is per site, and is to be multiplied by both coverages. The adsorbate's atoms vibrate harmonically on a rigid slab, with imaginary modes and those under 50 cm⁻¹ raised to that, which understates the entropy of what is loosely bound.", "°C": [200, 300, 400], "forward": {"rev-vdW-DF2_zero_point_change_to_the_top_eV": -0.05, "rev-vdW-DF2_prefactor_over_the_top_at_300_°C_per_s": "5.0e+13", "log10_rate_constant_per_s": {"rev-vdW-DF2": [6.1, 7.5, 8.4], "r²SCAN+rVV10": [5.8, 7.2, 8.2], "optB88-vdW": [7.2, 8.4, 9.2], "RPBE": [11.8, 12.2, 12.5], "range": [6.0, 5.0, 4.3], "range_without_RPBE": [1.4, 1.2, 1.0]}}, "backward": {"rev-vdW-DF2_zero_point_change_to_the_top_eV": -0.06, "rev-vdW-DF2_prefactor_over_the_top_at_300_°C_per_s": "3.7e+13", "log10_rate_constant_per_s": {"rev-vdW-DF2": [0.2, 2.6, 4.3], "r²SCAN+rVV10": [0.3, 2.7, 4.3], "optB88-vdW": [-0.1, 2.4, 4.1], "RPBE": [1.3, 3.5, 5.1], "range": [1.4, 1.1, 1.0], "range_without_RPBE": [0.4, 0.3, 0.2]}}}, "in_rev-vdW-DF2": {"apart": {"TaH(NH2)Cp2*": "Ta to 2 N and 4 Ta; C to 1 Ta (×3); C to 2 Ta; H to 2 Ta; N to 2 Ta", "Ta(NH2)Cp2*": "Ta to 1 N and 3 Ta; C to 1 Ta (×2); H to 1 Ta (×2); C to 2 Ta; N to 1 Ta", "H*": "H to 2 Ta"}, "along_the_path": {"before": {"eV_against_the_top_on_the_structures_mesh": -0.15, "parting_Ta1–H22_Å": 1.93, "bonded": "Ta to 1 N and 3 Ta; C to 1 Ta; C to 2 Ta; H to 2 Ta; N to 1 Ta"}, "top": {"eV_against_the_top_on_the_structures_mesh": 0.0, "parting_Ta1–H22_Å": 2.36, "bonded": "Ta to 1 N and 3 Ta; C to 1 Ta; C to 2 Ta; H to 1 Ta; N to 1 Ta"}, "after": {"eV_against_the_top_on_the_structures_mesh": -0.59, "parting_Ta1–H22_Å": 3.56, "bonded": "Ta to 1 N and 3 Ta; C to 1 Ta; C to 2 Ta; H to 2 Ta; N to 1 Ta"}}, "at_the_top": {"bonds_to_the_slab_Å": {"Ta1–N(s)": [2.13], "Ta1–Ta(s)": [2.93, 3.09, 3.45], "C18–Ta(s)": [2.21], "C20–Ta(s)": [2.29, 2.42], "H22–Ta(s)": [1.97], "N23–Ta(s)": [2.2]}, "own_bonds_Å": {"Ta1–C2": 2.44, "Ta1–C4": 2.44, "C2–C4": 1.41, "Ta1–C6": 2.39, "C4–C6": 1.42, "Ta1–C8": 2.35, "C6–C8": 1.43, "Ta1–C10": 2.37, "C2–C10": 1.43, "C8–C10": 1.44, "Ta1–C12": 2.26, "C12–C14": 1.49, "C14–C16": 1.35, "C16–C18": 1.47, "C12–C20": 1.52, "C18–C20": 1.53, "Ta1–N23": 2.15}, "bader_charge_e": -0.82, "bader_charges_e": {"Ta1": 1.87, "C2": -0.13, "C4": -0.11, "C6": -0.15, "C8": -0.17, "C10": -0.19, "C12": -0.3, "C14": -0.06, "C16": -0.03, "C18": -0.34, "C20": -0.48, "N23": -1.25}, "work_function_eV": {"clean": 4.27, "with_it": 3.83}, "d_band_centre_of_the_bonded_atoms_when_clean_eV": 0.9, "largest_move_of_a_slab_atom_Å": 0.14, "wavenumbers_cm-1": "692i 56 61 71 87 102 117 145 182 195 229 246 296 309 320 324 352 416 472 492 521 583 587 606 671 700 710 746 762 778 797 809 810 814 818 828 858 887 894 900 911 955 988 994 1003 1022 1042 1056 1059 1085 1105 1131 1181 1242 1242 1298 1310 1338 1359 1409 1419 1512 1518 2644 2680 2924 3066 3097 3118 3127 3136 3142 3152 3305 3426", "structure_Å": "Ta1 0.00 0.00 1.50; C2 0.28 -2.01 2.85; H3 -0.15 -2.96 2.56; C4 -0.32 -1.03 3.68; H5 -1.32 -1.09 4.12; C6 0.59 0.06 3.81; H7 0.40 0.97 4.38; C8 1.75 -0.24 3.05; H9 2.64 0.39 2.95; C10 1.56 -1.52 2.43; H11 2.29 -2.09 1.86; C12 -2.21 0.39 1.82; H13 -2.06 1.39 1.33; C14 -3.04 0.66 3.02; H15 -2.71 1.28 3.86; C16 -4.31 0.20 2.86; H17 -5.12 0.32 3.58; C18 -4.49 -0.50 1.57; H19 -5.03 -1.46 1.61; C20 -3.10 -0.47 0.93; H21 -2.75 -1.53 0.82; H22 1.99 0.81 0.52; N23 0.23 2.13 1.63; H24 0.97 2.50 2.24; H25 -0.58 2.75 1.74; Ta(s) -2.02 -0.64 -1.22; Ta(s) 1.25 -1.18 -0.88; Ta(s) 0.97 2.19 -0.45; N(s) -0.56 -1.49 0.09; Ta(s) -4.71 0.37 -0.45"}}, "notes": ["Whatever has over nine atoms other than H is in a wider cell than the rest. Each energy is taken against its own cell's clean slab."], "doubts": ["Some of these results are doubtful; see the notes after them."], "notes_on_the_results": {"doubts": ["TaH(NH2)Cp2* has a ring that lies on the slab, and holds its Ta by only one carbon, so it's well on the way to splitting."]}, "run_times": ["a search for a fragment's poses with the learned potential PET-MAD (193 atoms): 4,923 s on 16 vCPUs (AMD EPYC).", "a search for a step's saddles with the learned potential PET-MAD (193 atoms): 3,987 s on 16 vCPUs (AMD EPYC).", "rev-vdW-DF2 search for a saddle and its ends in our DFT code, with the learned potential PET-MAD choosing the steps, 2 runs (193 atoms): 3,100 to 14,717 s each on 16 vCPUs (AMD EPYC, Intel Xeon).", "rev-vdW-DF2 relaxation of a slab in our DFT code (168 atoms): 202 s on 16 vCPUs (Intel Xeon).", "a run of our DFT code that needed more memory, 2 runs (168 to 193 atoms): 312 to 492 s each on 16 vCPUs (AMD EPYC, Intel Xeon).", "rev-vdW-DF2 single point on a slab in our DFT code, with a search for lower electronic states, 2 runs (168 to 193 atoms): 732 to 890 s each on 32 vCPUs (AMD EPYC, Intel Xeon).", "r²SCAN+rVV10 single point on a slab in our DFT code, with a search for lower electronic states, 2 runs (168 to 193 atoms): 1,000 to 1,057 s each on 16 vCPUs (Intel Xeon).", "optB88-vdW single point on a slab in our DFT code, with a search for lower electronic states, 2 runs (168 to 193 atoms): 241 to 496 s each on 16 vCPUs (Intel Xeon).", "RPBE single point on a slab in our DFT code, with a search for lower electronic states, 2 runs (168 to 193 atoms): 209 to 431 s each on 16 vCPUs (Intel Xeon).", "rev-vdW-DF2 single point on a slab in our DFT code, with a search for lower electronic states (168 atoms): 192 s on 16 vCPUs (AMD EPYC).", "searches for saddles and their ends with a learned potential, and not DFT (193 atoms): 65 s on one shared H100.", "rev-vdW-DF2 force constants of an adsorbate by finite differences in our DFT code, 5 runs (193 atoms): 3,853 to 7,736 s each on 16 vCPUs (Intel Xeon)."]}